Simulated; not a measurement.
{"formula": "KCu(CO3)F", "space_group": "Pmc2_1", "property": "effective masses", "method": {"name": "r²SCAN without spin–orbit coupling or phonons, as the bare bands' conductivity masses, averaged over each edge's carriers at 300 K", "program": "The DFT code and BoltzTraP2 26.3.1", "known_error": "We have no test on magnets or on bands as narrow as its electrons', whose masses depend strongly on the functional, and whose real carriers often hop as small polarons."}, "notes": ["A carrier's mass is the harmonic mean over directions.", "The distance to the next band is the least at one k-point, among the states within 0.1 eV of the edge.", "The moments are held in their order, which a real crystal may have lost at 300 K. Another order, even of nearly the same energy, can halve or double a heavy mass.", "The remaining notes are on the crystal's structure and ground state.", "r²SCAN can choose the wrong magnetic order, or give one to a crystal that really has none."], "caution": "Some of these results are doubtful; see the notes after them.", "structure": {"cell": {"a": 3.967, "b": 5.055, "c": 8.967}, "sites": [["K", "2a", 0, 0.2074, 0], ["Cu", "2b", 0.5, 0.2924, 0.3453], ["C", "2b", 0.5, 0.2836, 0.6636], ["O", "2b", 0.5, 0.1477, 0.5417], ["O", "2b", 0.5, 0.1679, 0.7884], ["O", "2b", 0.5, 0.4599, 0.1539], ["F", "2a", 0, 0.3115, 0.3503]], "relaxed_in": "r²SCAN", "starting_structure": "a measured one from the Crystallography Open Database"}, "values": {"electron_mass_mₑ": 5.9, "electron_masses_by_direction_mₑ": {"along a": 2.6, "along b": 13, "along c": 25}, "electron_density_of_states_mass_mₑ": 9.5, "effective_density_of_conduction_states_at_300_K_per_cm3": 7.3e+20, "distance_to_the_next_conduction_band_of_its_spin_eV": 0.0, "hole_mass_mₑ": 2.0, "hole_masses_by_direction_mₑ": {"along b": 1.3, "along c": 2.5, "along a": 2.9}, "hole_density_of_states_mass_mₑ": 2.1, "effective_density_of_valence_states_at_300_K_per_cm3": 7.7e+19, "distance_to_the_next_valence_band_of_its_spin_eV": 0.17}, "ground_state": {"method": "r²SCAN", "program": "dft", "energy_above_hull_meV_per_atom": 0, "magnetic_order": "antiferromagnetic"}, "notes_on_the_results": {"notes": ["The gap of these bands, 1.16 eV, is well under HSE06's, 3.72, but HSE06 can overstate the gaps of such compounds, so either may be the nearer.", "The magnetic cell is twice as large as the crystal's primitive cell. That folds the bands, so the next band can be the same one, brought from another wavevector.", "The remaining notes are on the crystal's structure and ground state.", "Without a U, the gap in r²SCAN of a compound with moments on an open d shell can be several times too narrow."]}, "run_times": {"this_property": ["r²SCAN single point with band energies, 6 runs (28 atoms, 120 k-points, spin-polarised): from 25 s (bands at 1 k-point) to 2.2 min (bands at 320 k-points) on 16 vCPUs (AMD EPYC), summing to 8.1 min.", "BoltzTraP2, band interpolation and Boltzmann transport (28 atoms, 12 bands, 459 irreducible k-points): 4 s on 4 vCPUs (AMD EPYC).", "Together these used 2.2 vCPU-hours."]}}